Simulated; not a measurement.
{"formula": "LaFeGa2", "space_group": "Cmmm", "property": "orbital make-up of the electronic states", "method": {"name": "r²SCAN, with Löwdin's projections of the states", "program": "our DFT code", "known_error": "In our tests on 61 crystals, our DFT code and VASP agreed within 0.05 eV on a centre and 1 point on a share nine times in ten, but another choice of orbitals often changes a share by 10 to 60% of itself, and typically moves a centre by 0.1 eV, or by 0.3 for an early metal's d and 0.7 for a metal's p."}, "notes": ["Our DFT code projects the states on free atoms' orbitals, made orthogonal by Löwdin's method, and our own script averages over energy, so counts and shares are approximate.", "A shell's centre is the mean energy of the middle 80% of its filled states, over all its element's atoms, and its marks are the means around their 10% and 90% points. Its count includes its share of the bonds, so a formally empty shell has one too.", "Energies are from the Fermi level, and states are counted down to −12 eV, or −17 for La 5d, Ga 4s and Ga 4p. A shell may have gaps between its marks, so its centre is a mean and needn't be a level. Weight in a distant band can pull a mark far out, and the centre too.", "Densities of states are of both spins, and are converged to about 5%, except beside narrow peaks and in dips. Those at the Fermi level are averaged over about 0.1 eV, so beside a steep edge they take in its tail.", "The rest of the states lies in shells that aren't named, such as most elements' outer s, or in no orbital, as between the atoms. Most metals' empty p shells aren't projected on, so their neighbours' counts and shares take in part of that weight.", "The d shell of La is wide enough to take in part of the neighbours' states, so its weight in the filled states and at the Fermi level can be too high.", "The f shell of La is empty in the free atom, so its count is mixed in from other states, and its weight in the filled states and at the Fermi level depends much on the projection.", "The remaining notes are on the crystal's structure and ground state.", "r²SCAN puts the magnetic metals Cr, Fe and Co too low in energy beside many of their compounds, so one that has been made can seem unstable, most of all where that element is among its competing phases.", "r²SCAN can give a metal moments that are too large, or that the real one lacks, and can choose the wrong order."], "values": {"filled_shells": {"La 5d": {"electrons_per_atom": 2.1, "centre_eV": -2.03, "lower_mark_eV": -6.4, "upper_mark_eV": -0.3}, "La 4f": {"electrons_per_atom": 0.1, "centre_eV": -1.43, "lower_mark_eV": -4.6, "upper_mark_eV": -0.3}, "Fe 3d": {"electrons_per_atom": 6.6, "centre_eV": -2.97, "lower_mark_eV": -4.5, "upper_mark_eV": -1.0}, "Ga 4s": {"electrons_per_atom": 1.2, "centre_eV": -6.46, "lower_mark_eV": -8.5, "upper_mark_eV": -3.2}, "Ga 4p": {"electrons_per_atom": 2.3, "centre_eV": -2.34, "lower_mark_eV": -6.3, "upper_mark_eV": -0.5}}, "states_at_the_fermi_level_per_eV_per_atom": 0.36, "mean_states_per_eV_per_atom_in_ranges_from_the_fermi_level": {"−1.5 to 0 eV": 0.77, "−0.3 to 0 eV": 0.44, "0 to 0.3 eV": 0.61, "0 to 1.5 eV": 0.72}, "shares_at_the_fermi_level_percent": {"La 5d": 35, "Fe 3d": 29, "Ga 4p": 27, "La 4f": 3, "Ga 4s": 2, "the rest": 5}, "states_at_the_fermi_level_per_eV_per_atom_of_its_element": {"La 5d": 0.49, "La 4f": 0.045, "Fe 3d": 0.41, "Ga 4s": 0.017, "Ga 4p": 0.19}}, "structure": {"cell": {"a": 4.317, "b": 17.67, "c": 4.403}, "sites": [["La", "4i", 0, 0.3558, 0], ["Fe", "4j", 0, 0.0694, 0.5], ["Ga", "2a", 0, 0, 0], ["Ga", "2c", 0.5, 0, 0.5], ["Ga", "4j", 0, 0.2103, 0.5]], "relaxed_in": "r²SCAN", "starting_structure": "a calculated one from the Open Quantum Materials Database"}, "ground_state": {"method": "r²SCAN", "program": "our DFT code", "energy_above_hull_meV_per_atom": 163, "magnetic_order": "antiferromagnetic"}, "notes_on_the_results": {"notes": ["Within 1.5 eV of the Fermi level the density of states, per eV and atom and averaged over about 0.1 eV, is highest (1.11) at +0.50 eV. It stays above half of that from +0.12 to +1.28 eV. Within 1.5 eV of the Fermi level it is lowest (0.36) at the Fermi level."]}, "run_times": {"this_property": ["Our DFT code, r²SCAN single point with density of states (16 atoms, 144 k-points, 968-point k-mesh for the density of states, spin-polarised): 4.0 min on 16 vCPUs (Intel Xeon)."]}}